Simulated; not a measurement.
{"formula": "ScHf2Ti3", "space_group": "P-62m", "property": "orbital make-up of the electronic states", "method": {"name": "r²SCAN, with Löwdin's projections of the states", "program": "our DFT code", "known_error": "In our tests on 61 crystals, our DFT code and VASP agreed within 0.05 eV on a centre and 1 point on a share nine times in ten, but another choice of orbitals often changes a share by 10 to 60% of itself, and typically moves a centre by 0.1 eV, or by 0.3 for an early metal's d and 0.7 for a metal's p."}, "notes": ["Our DFT code projects the states on free atoms' orbitals, made orthogonal by Löwdin's method, and our own script averages over energy, so counts and shares are approximate.", "A shell's centre is the mean energy of the middle 80% of its filled states, over all its element's atoms, and its marks are the means around their 10% and 90% points. Its count includes its share of the bonds, so a formally empty shell has one too.", "Energies are from the Fermi level, and states are counted down to −17 eV. A shell may have gaps between its marks, so its centre is a mean and needn't be a level. Weight in a distant band can pull a mark far out, and the centre too.", "Densities of states are of both spins, and are converged to about 5%, except beside narrow peaks and in dips. Those at the Fermi level are averaged over about 0.1 eV, so beside a steep edge they take in its tail.", "The rest of the states lies in shells that aren't named, such as most elements' outer s, or in no orbital, as between the atoms. Most metals' empty p shells aren't projected on, so their neighbours' counts and shares take in part of that weight.", "The d shell of Sc is wide enough to take in part of the neighbours' states, so its weight in the filled states and at the Fermi level can be too high.", "These states are calculated without spin–orbit coupling, which would split Hf 5d."], "caution": "The crystal's structure or ground state is in some doubt; see the notes after the results.", "values": {"filled_shells": {"Sc 3d": {"electrons_per_atom": 1.9, "centre_eV": -1.4, "lower_mark_eV": -2.9, "upper_mark_eV": -0.3}, "Hf 5d": {"electrons_per_atom": 3.2, "centre_eV": -1.55, "lower_mark_eV": -2.9, "upper_mark_eV": -0.4}, "Ti 3d": {"electrons_per_atom": 2.9, "centre_eV": -1.18, "lower_mark_eV": -2.5, "upper_mark_eV": -0.3}}, "states_at_the_fermi_level_per_eV_per_atom": 0.69, "mean_states_per_eV_per_atom_in_ranges_from_the_fermi_level": {"−1.5 to 0 eV": 1.21, "−0.3 to 0 eV": 0.74, "0 to 0.3 eV": 0.79, "0 to 1.5 eV": 1.63}, "shares_at_the_fermi_level_percent": {"Ti 3d": 52, "Hf 5d": 27, "Sc 3d": 11, "the rest": 11}, "states_at_the_fermi_level_per_eV_per_atom_of_its_element": {"Sc 3d": 0.45, "Hf 5d": 0.55, "Ti 3d": 0.71}}, "structure": {"cell": {"a": 5.372, "c": 4.817}, "sites": [["Sc", "1a", 0, 0, 0], ["Hf", "2c", "1/3", "2/3", 0], ["Ti", "3g", 0.3402, 0, 0.5]], "relaxed_in": "r²SCAN", "starting_structure": "a calculated one from the Open Quantum Materials Database"}, "ground_state": {"method": "r²SCAN", "program": "our DFT code", "energy_above_hull_meV_per_atom": 84, "magnetic_order": "ferrimagnetic", "kind_of_order_is_decided_in_this_method": false}, "notes_on_the_results": {"notes": ["Within 1.5 eV of the Fermi level the density of states, per eV and atom and averaged over about 0.1 eV, is highest (2.39) at the upper end of that range. Within 1.5 eV of the Fermi level it is lowest (0.68) at −0.05 eV.", "The remaining notes are on the crystal's structure and ground state.", "The magnetic order is undecided, since the lowest states are too close to rank with confidence. DFT often gives a metal weak moments that the real one lacks, so this one's may not be real."]}, "run_times": {"this_property": ["Our DFT code, r²SCAN single point with density of states (6 atoms, 8×8×8 k-mesh, 14×14×14 k-mesh for the density of states, spin-polarised): 1.7 min on 16 vCPUs (AMD EPYC)."]}}